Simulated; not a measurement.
{"conductor": "W (bcc)", "boundary": "Σ9 (552)/(-1-12)[1-10] asymmetric tilt boundary", "disorientation_deg": 38.9, "series": ["The resistance of grain boundaries in W (bcc): the misorientation of the (114) twin, on other planes through [1-10]", "The resistance of the Σ9 (552)/(-1-12)[1-10] asymmetric tilt boundary in cubic conductors"], "method": "Landauer transmission at zero bias between two semi-infinite perfect crystals, from plane-wave PAW DFT in our DFT code, in r²SCAN, PBEsol, LAK (the meta-GGA of Lebeda, Aschebrock and Kümmel) and PBEsol+SOC (with spin–orbit coupling), all on one structure. The junction's potential comes from a slab of 117 atoms, with about 15 Å or more of each crystal, k-points that span 38 Å or more, a Gaussian smearing of 0.1 eV and no search for lower electronic states. Each crystal's potential comes from a bulk run of its own. The plane waves fade out smoothly around 330 eV in r²SCAN, 330 eV in PBEsol, 570 eV in LAK and 330 eV in PBEsol+SOC. The conductance per area, G, is averaged over the electrons' energies at 300 K, with the atoms at rest, and is summed over 554 inequivalent k-points in r²SCAN, which the program refined. With G₁ and G₂ the perfect crystals' ballistic conductances, the specific resistance is 1/G − (1/G₁ + 1/G₂)/2, a formula that takes the arriving electrons' directions to be randomised. 1 fΩ m² is 10⁻¹⁵ Ω m². In r²SCAN, PBEsol, LAK and PBEsol+SOC we left out the program's second self-consistent run, at 300 K and on refined k-points.", "structure_found_by": "The clean boundary is flat, ordered and at 0 K. 1,131 trials on interatomic potentials, ranked by the learned potential PET-MAD, proposed its forms. r²SCAN relaxed the best in a periodic bicrystal, whose boundaries are about 14 Å apart, and this is the lowest that ended soundly, or the simplest that ties with it. It was then set between two perfect crystals at r²SCAN's lattice, which were held at the offset of that bicrystal's grains, and r²SCAN relaxed the 20 Å between them again, in a slab with about 7 Å or more of each.", "tests": "On 15 ordered grain boundaries in 11 conductors, 25 Å of each crystal in the slab changed the resistance by at most 0.5%. Relaxing a region about 10 Å thicker around each of those boundaries changed its resistance by at most 2%. As a second code, SIESTA with TBtrans repeated 200 of our smaller ordered boundaries in PBEsol, on the same structures and by the same formula. Of those, 95 had a guest, and 183 were drawn at random. It gave no result on 2 more. Our DFT code's whole resistance differed from SIESTA's by a median 1.3%, and by at most 20%.", "lab_check": "This method missed its lab check. As a share of what measured polycrystals show for each boundary crossed, which is itself uncertain by up to twofold, the median resistance of clean coincidence boundaries was about 90% in Al, 20% in Cu and 20% in Ni. Against less certain measurements it was about 50% in Au and 80% in Mo. Aluminium's coherent twin resisted 9 times as much as in its one measurement, in each of two programs. Earlier studies by this method missed too, as real boundaries in bulk metals resisted more than the calculated ones.", "doubts": ["Some of these results are doubtful; see the notes after them."], "results": {"r²SCAN": {"specific_resistance_fOhm_m2": 1.67, "conductance_per_fOhm_m2": 0.3486, "perfect_crystal's_ballistic_conductance_per_fOhm_m2": {"lower grain": 0.828, "upper grain": 0.836}, "percent_of_channels_reflected": {"lower grain": 57.9, "upper grain": 58.3}, "percent_that_must_reflect_for_want_of_a_channel_at_the_same_wavevector_of_this_cell": {"lower grain": 13.0, "upper grain": 14.0}, "program's_estimate_of_the_k_sum's_error_in_the_conductance_percent": 0.8}, "PBEsol": {"specific_resistance_fOhm_m2": 1.51, "conductance_per_fOhm_m2": 0.3844, "perfect_crystal's_ballistic_conductance_per_fOhm_m2": {"lower grain": 0.911, "upper grain": 0.92}, "percent_of_channels_reflected": {"lower grain": 57.8, "upper grain": 58.2}, "percent_that_must_reflect_for_want_of_a_channel_at_the_same_wavevector_of_this_cell": {"lower grain": 13.0, "upper grain": 14.0}, "program's_estimate_of_the_k_sum's_error_in_the_conductance_percent": 0.9}, "LAK": {"specific_resistance_fOhm_m2": 1.97, "conductance_per_fOhm_m2": 0.2985, "perfect_crystal's_ballistic_conductance_per_fOhm_m2": {"lower grain": 0.719, "upper grain": 0.731}, "percent_of_channels_reflected": {"lower grain": 58.5, "upper grain": 59.2}, "percent_that_must_reflect_for_want_of_a_channel_at_the_same_wavevector_of_this_cell": {"lower grain": 12.0, "upper grain": 14.0}, "program's_estimate_of_the_k_sum's_error_in_the_conductance_percent": 0.7}, "PBEsol+SOC": {"specific_resistance_fOhm_m2": 1.78, "conductance_per_fOhm_m2": 0.3261, "perfect_crystal's_ballistic_conductance_per_fOhm_m2": {"lower grain": 0.774, "upper grain": 0.782}, "percent_of_channels_reflected": {"lower grain": 57.9, "upper grain": 58.3}, "percent_that_must_reflect_for_want_of_a_channel_at_the_same_wavevector_of_this_cell": {"lower grain": 15.0, "upper grain": 16.0}, "program's_estimate_of_the_k_sum's_error_in_the_conductance_percent": 0.7}}, "range_across_methods_as_percent_of_their_mean": 26.7, "resistivity_that_one_such_boundary_across_a_line_every_10_nm_would_add_uOhm_cm": {"r²SCAN": 16.7, "PBEsol": 15.1, "LAK": 19.7, "PBEsol+SOC": 17.8}, "copper_calculated_likewise": {"boundary": "Σ5 (210)[001] symmetric tilt boundary", "specific_resistance_fOhm_m2": {"r²SCAN": 0.142, "PBEsol": 0.14, "LAK": 0.146}, "this_boundary's_over_that": {"r²SCAN": 12, "PBEsol": 11, "LAK": 13}}, "the_boundary": {"about": "In r²SCAN, for the clean boundary in the periodic bicrystal. A bond joins atoms within 3.83 Å. An atom is disturbed if its neighbours lie, as a root mean square, over a tenth of the shortest bond from their places in either grain.", "lattice_constants_A": [3.169, 3.169, 3.169], "energy_J_m2": 2.832, "excess_volume_A3_per_A2": 0.34, "repeat's_area_A2": 36.9, "the_boundary's_plane_is": "no mirror or glide plane", "disturbed_atoms_per_nm2": 32.5, "net_bonds_missing_per_nm2": 13.6, "shortest_distances_A": {"bicrystal": {"W–W": 2.46}, "bulk": {"W–W": 2.74}}}, "its_electrons": {"method": "r²SCAN", "percent_reflected_at_0.15_eV_below_the_Fermi_level_at_it_and_0.15_eV_above": [55, 58, 61], "least_and_most_Bader_charge_e": {"between_the_crystals": {"W": [-0.3, 0.16]}, "in_the_lower_crystal": {"W": 0.01}}}, "structure": {"repeat_in_the_plane_A": [[4.4816, 0.0, 0.0], [0.0, 8.2333, 0.0]], "lower_crystal": {"fills_the_heights_below_A": 3.697, "vectors_A": [[-4.4816, 0.0, 0.0], [0.0, -8.2333, 0.0], [2.2408, -1.5247, 0.4312]], "atoms_A": [["W", 3.361, 4.879, 6.5]]}, "atoms_between_A": [["W", 3.361, 5.792, 3.915], ["W", 1.12, 4.273, 4.346], ["W", 3.361, 2.747, 4.769], ["W", 1.12, 1.222, 5.202], ["W", 3.361, 7.933, 5.634], ["W", 1.12, 6.407, 6.068], ["W", 3.361, 4.887, 6.499], ["W", 1.12, 3.364, 6.924], ["W", 3.361, 1.833, 7.364], ["W", 1.12, 0.303, 7.788], ["W", 3.361, 7.014, 8.229], ["W", 1.12, 5.485, 8.663], ["W", 3.361, 3.961, 9.089], ["W", 1.12, 2.445, 9.495], ["W", 3.361, 0.913, 9.953], ["W", 1.12, 7.602, 10.399], ["W", 3.361, 6.132, 10.795], ["W", 1.12, 4.572, 11.244], ["W", 3.361, 3.04, 11.704], ["W", 1.12, 1.574, 11.939], ["W", 3.361, 0.02, 12.617], ["W", 1.12, 6.747, 13.123], ["W", 3.361, 5.12, 13.2], ["W", 1.12, 3.825, 14.112], ["W", 1.12, 1.044, 14.339], ["W", 3.361, 2.902, 15.418], ["W", 3.361, 0.123, 15.446], ["W", 3.361, 5.681, 15.611], ["W", 1.12, 4.724, 16.758], ["W", 1.12, 7.443, 16.754], ["W", 1.12, 1.977, 16.776], ["W", 3.361, 1.048, 18.045], ["W", 3.361, 3.783, 18.052], ["W", 3.361, 6.538, 18.073], ["W", 1.12, 2.879, 19.332], ["W", 1.12, 0.134, 19.348], ["W", 1.12, 5.621, 19.358], ["W", 3.361, 4.705, 20.647], ["W", 3.361, 7.459, 20.647], ["W", 3.361, 1.966, 20.65], ["W", 1.12, 3.798, 21.936], ["W", 1.12, 1.055, 21.936], ["W", 1.12, 6.54, 21.937], ["W", 3.361, 2.873, 23.227], ["W", 3.361, 0.131, 23.231], ["W", 3.361, 5.621, 23.23]], "upper_crystal": {"fills_the_heights_above_A": 23.875, "vectors_A": [[0.0, -2.7444, 0.0], [4.4816, 0.0, 0.0], [-2.2408, -0.9148, 1.2937]], "atoms_A": [["W", -1.12, 4.712, 20.641]]}}, "notes_on_the_results": {"doubts": ["In the transmission's longer slab r²SCAN leaves a force of 0.12 eV/Å on a relaxed atom."]}, "run_times": ["r²SCAN relaxation between two leads, in our DFT code (77 atoms): 288 s on 32 vCPUs (AMD EPYC 9755).", "r²SCAN transmission in our DFT code (117 atoms): 92 s on one H100.", "PBEsol transmission in our DFT code (117 atoms): 105 s on one H100.", "LAK transmission in our DFT code (117 atoms): 138 s on one H100.", "PBEsol+SOC transmission in our DFT code (117 atoms): 471 s on one H100."]}